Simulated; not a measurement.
{"formula": "ScMg3Cu4", "space_group": "P4/mmm", "property": "orbital make-up of the electronic states", "method": {"name": "r²SCAN, with Löwdin's projections of the states", "program": "our DFT code", "known_error": "In our tests on 61 crystals, our DFT code and VASP agreed within 0.05 eV on a centre and 1 point on a share nine times in ten, but another choice of orbitals often changes a share by 10 to 60% of itself, and typically moves a centre by 0.1 eV, or by 0.3 for an early metal's d and 0.7 for a metal's p."}, "notes": ["Our DFT code projects the states on free atoms' orbitals, made orthogonal by Löwdin's method, and our own script averages over energy, so counts and shares are approximate.", "A shell's centre is the mean energy of the middle 80% of its filled states, over all its element's atoms, and its marks are the means around their 10% and 90% points. Its count includes its share of the bonds, so a formally empty shell has one too.", "Energies are from the Fermi level, and states are counted down to −12 eV, or −17 for Sc 3d. A shell may have gaps between its marks, so its centre is a mean and needn't be a level. Weight in a distant band can pull a mark far out, and the centre too.", "Densities of states are of both spins, and are converged to about 5%, except beside narrow peaks and in dips. Those at the Fermi level are averaged over about 0.1 eV, so beside a steep edge they take in its tail.", "The d shell of Sc is wide enough to take in part of the neighbours' states, so its weight in the filled states and at the Fermi level can be too high."], "caution": "Some of these results are doubtful; see the notes after them.", "structure": {"cell": {"a": 4.447, "c": 6.355}, "sites": [["Sc", "1a", 0, 0, 0], ["Mg", "1b", 0, 0, 0.5], ["Mg", "1c", 0.5, 0.5, 0], ["Mg", "1d", 0.5, 0.5, 0.5], ["Cu", "4i", 0, 0.5, 0.2513]], "relaxed_in": "r²SCAN", "starting_structure": "a calculated one from the Alexandria database"}, "values": {"filled_shells": {"Sc 3d": {"electrons_per_atom": 2.1, "centre_eV": -1.97, "lower_mark_eV": -4.2, "upper_mark_eV": -0.2}, "Cu 3d": {"electrons_per_atom": 9.8, "centre_eV": -3.21, "lower_mark_eV": -3.8, "upper_mark_eV": -2.6}}, "states_at_the_fermi_level_per_eV_per_atom": 0.44, "mean_states_per_eV_per_atom_in_ranges_from_the_fermi_level": {"−1.5 to 0 eV": 0.4, "−0.3 to 0 eV": 0.42, "0 to 0.3 eV": 0.46, "0 to 1.5 eV": 0.39}, "shares_at_the_fermi_level_percent": {"Sc 3d": 35, "Cu 3d": 9, "the rest": 56}, "states_at_the_fermi_level_per_eV_per_atom_of_its_element": {"Sc 3d": 1.22, "Cu 3d": 0.08}}, "ground_state": {"method": "r²SCAN", "program": "our DFT code", "energy_above_hull_meV_per_atom": 65, "magnetic_order": "none"}, "notes_on_the_results": {"notes": ["Within 1.5 eV of the Fermi level the density of states, per eV and atom and averaged over about 0.1 eV, is highest (0.46) at +0.20 eV. Within 1.5 eV of the Fermi level it is lowest (0.33) at −1.25 eV.", "The rest of the states lies in shells that aren't named, such as most elements' outer s, or in no orbital, as between the atoms. At the Fermi level it is so large that the named shells are a poor description. Most metals' empty p shells aren't projected on, so their neighbours' counts and shares take in part of that weight."]}, "run_times": {"this_property": ["Our DFT code, r²SCAN single point with density of states (8 atoms, 384 k-points, 2,475-point k-mesh for the density of states): 12 s on 16 vCPUs (AMD EPYC)."]}}